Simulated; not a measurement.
{"formula": "CaV2O5", "space_group": "Pmmn", "property": "core-level shift in X-ray photoemission", "of": {"line": "Ca 2p", "reference": "calcium, in space group 225"}, "method": {"name": "r²SCAN without a U or spin–orbit coupling, with a core electron taken out of one atom in a supercell of 64 atoms, and the valence electrons relaxed (ΔSCF). Our own script subtracts the reference crystal's result", "program": "VASP 6.6.1, with our DFT code and pydefect 0.10.1 for a charged supercell's images", "known_error": "Our only tests on magnets were ten lines of Fe, Co, Ni, NiO, Co₃Sn₂S₂, CuBi₂O₄ and VN (to which r²SCAN gives moments), of which divalent Cu's lay 1.5 eV below the measured one, and the others from 0.7 below to 0.4 above, while in ionic oxides without moments most lines were about 1 eV too high."}, "notes": ["The hole leaves the supercell charged. The screening part includes a correction of +0.48 eV for its periodic images, with the electrons' permittivity of 4.1 to 4.8 that our DFT code gives in PBEsol+U.", "Counted from the valence band's top, as the known error's measurements of such crystals are too, a shift tells as much of that top as of the atom's charge. Counted from the Fermi level, as most spectra are, the line would lie higher by up to that top's real distance from the conduction band. The top is r²SCAN's, whose error differs between kinds of state, so a small shift between two crystals with unlike tops may be the functional's.", "A positive shift is a higher binding energy than the reference's. The initial-state part is from the level's depth in the ground state, and the screening part is positive where the hole is screened less well than in the reference. Satellites, vibrations and surfaces are left out.", "The level's depth is from the crystal's own cell, and the screening part from two runs of the supercell with the same settings, with the hole and without. There the hole's atom is a species of its own, and the others may have softer PAW files.", "The reference was calculated at its measured structure.", "The remaining notes are on the crystal's structure and ground state.", "r²SCAN+U can choose the wrong magnetic order, or give one to a crystal that really has none.", "A U can give moments to a compound with one d electron that really has none, as it does the metal SrVO₃, and VO₂, whose ions really pair."], "structure": {"origin_choice": 2, "cell": {"a": 3.57, "b": 11.334, "c": 4.943}, "sites": [["Ca", "2a", 0.25, 0.25, 0.1525], ["V", "4e", 0.25, 0.5966, 0.3878], ["O", "2b", 0.25, 0.75, 0.5463], ["O", "4e", 0.25, 0.0745, 0.4644], ["O", "4e", 0.25, 0.6242, 0.0601]], "relaxed_in": "r²SCAN+U (U = 1 eV on V)", "starting_structure": "a calculated one from the Materials Project"}, "values": {"binding_energy_from_the_valence_band_top_eV": 346.31, "binding_energy_shift_eV": 0.11, "initial_state_part_eV": -2.39, "screening_part_eV": 2.5, "counted_from": "the valence band's top", "reference_counted_from": "the Fermi level"}, "ground_state": {"method": "r²SCAN+U", "program": "our DFT code", "energy_above_hull_meV_per_atom": 0, "magnetic_order": "antiferromagnetic"}, "notes_on_the_results": {"notes": ["The spins were started in the crystal's antiferromagnetic order, but without its U. The reference, calcium, is calculated with no moments allowed, so any shift includes what the moments themselves do."]}, "run_times": {"this_property": ["Our DFT code, PBEsol+U DFPT permittivity and Born charges with their ground state (16 atoms, 180 k-points, 480-point k-mesh for the field's response in a reduced basis, spin-polarised): 4.2 min on 16 vCPUs (AMD EPYC).", "pydefect, image-charge correction: 2 s on 4 vCPUs (AMD EPYC).", "Its runs, timed or not, include those on its reference."]}}